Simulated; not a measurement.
{"formula": "PdPt4Ag", "space_group": "P4/mmm", "property": "magnetic ground state among collinear orders", "method": {"name": "r²SCAN", "program": "dft", "known_error": "On metals with no moment on V to Ni or in an f shell in our tests, it told rightly whether a magnet has a net moment or is an antiferromagnet in 4 of 7, gave moments to 7 of 18 that have no magnetic order, and made weak magnets' moments several times too large. Its competing phases and elements may have used any of our builds. Put on one zero, their energies agreed within 0.13 meV per atom in nine of ten, but about one magnetic run in fifty ended in another state."}, "notes": ["The moments are spins alone, and a site's is that within a sphere whose radius is about 0.4 of its atom's shortest bond.", "A label such as Pt1 counts that element's sites, in the structure's order.", "The values leave out spin–orbit coupling."], "caution": "Some of these results are doubtful; see the notes after them.", "structure": {"cell": {"a": 2.774, "c": 12.088}, "sites": [["Pd", "1a", 0, 0, 0], ["Pt", "2g", 0, 0, 0.3249], ["Pt", "2h", 0.5, 0.5, 0.1615], ["Ag", "1d", 0.5, 0.5, 0.5]], "relaxed_in": "r²SCAN", "starting_structure": "a calculated one from the Alexandria database"}, "values": {"magnetic_order": "ferromagnetic", "kind_of_order_is_decided_in_this_method": false, "net_moment_μB_per_formula_unit": 0.74, "magnetisation_T": 0.093, "site_moments_μB": {"Pd": 0.2, "Pt1": 0.09, "Pt2": 0.19}, "spin_polarisation_at_fermi_level_percent": -4}, "ground_state": {"method": "r²SCAN", "program": "dft", "energy_above_hull_meV_per_atom": 43}, "notes_on_the_results": {"notes": ["The polarisation is averaged over about 0.1 eV, and is negative since it favours the minority spin.", "The magnetic order is undecided, since the lowest states are too close to rank with confidence. One of them has no moments, and the values are for another. DFT often gives a metal weak moments that the real one lacks, so this one's may not be real.", "This is the lowest state found from eight collinear starts. With the two compared states relaxed and with the full k-points, the best other state, which has no moments, lies 0.5 meV per magnetic atom higher. The atoms that count as magnetic here are all of the Pd and half of the Pt.", "Its states at the Fermi level have no value with spin–orbit coupling, since the ground state and the further runs with it and without it don't all have the same net moment, which may or may not be the coupling's doing."]}}